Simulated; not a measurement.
{"formula": "EuSe", "space_group": "Fm-3m", "property": "the electronic and static permittivities, Born charges and optical vibrations at Γ", "method": {"name": "the dielectric response, starting from the crystal as relaxed in r²SCANh", "program": "our DFT code", "run_in": "PBEsol+U", "as_run": ["A magnet's response isn't set up here in r²SCANh, and r²SCAN gave no gap of 0.3 eV or more, so the crystal was relaxed again in PBEsol+U, with a U of 8.8 eV on Eu. Its cell is then 2.4% smaller, and its gap on the k-mesh is 0.91 eV."], "in_general": "Perturbation theory gives the electronic permittivity and, except in most magnets, the Born charges. Where it can't take the ground state's functional, another stands in. Harmonic vibrations give the ions' part. Against measurements, r²SCAN's electronic permittivity was typically 5% off (HSE06's 2%), at worst 31% high or 66% low, and the top frequency 3%. Across 120 crystals, r²SCAN's static permittivity was typically 4% off below 20, and 21% above. Our DFT code gives the electrons' response and force constants. A repeat uses VASP. Our own scripts take slopes where runs give only forces or Berry phases, impose symmetry and sum rules, find the modes, and apply Gonze and Lee's formulas.", "caveats": ["In our tests on other crystals, without a U, PBEsol's electronic permittivity was typically 10% above measurement, and more at narrow gaps."]}, "caution": "Some of these results are doubtful; see the notes after them.", "values": {"electronic_permittivity": 6.73, "static_permittivity": 13.9, "refractive_index": 2.594, "birefringence": 0, "lowest_optical_vibration_at_Γ_in_cm⁻¹": 123, "highest_vibration_at_Γ_without_the_longitudinal_shift_in_cm⁻¹": 123, "highest_vibration_at_Γ_with_the_longitudinal_shift_in_cm⁻¹": 177}, "structure": {"cell": {"a": 6.177}, "sites": [["Eu", "4a", 0, 0, 0], ["Se", "4b", 0.5, 0.5, 0.5]], "relaxed_in": "r²SCANh", "starting_structure": "a measured one from the Crystallography Open Database"}, "notes_on_the_results": {"notes": ["A magnet's response isn't set up here in r²SCANh, and r²SCAN gave no gap of 0.3 eV or more, so the crystal was relaxed again in PBEsol+U, with a U of 8.8 eV on Eu. Its cell is then 2.4% smaller, and its gap on the k-mesh is 0.91 eV. In our tests on other crystals, without a U, PBEsol's electronic permittivity was typically 10% above measurement, and more at narrow gaps.", "Our DFT code calculated the response to a field and the vibrations at Γ by perturbation theory in PBEsol+U, for the relaxed crystal, in its magnetic order. The k-mesh may be coarse for the vibrations. It wasn't refined further, since a small error in their forces would change the static permittivity by under 4%.", "Electronic permittivity ε∞, with the ions held: 6.73. Well below the gap and above the vibrations, the mean gives a refractive index of 2.594.", "Born charges in e, as means over directions: Eu +2.57, Se −2.57.", "Static permittivity, with the ions free and the cell held: 13.9. The ions' part comes from the vibration at 123 cm⁻¹, whose kinetic energy is 66% Se and 34% Eu.", "Optical vibrations at Γ, without the longitudinal shift, in cm⁻¹: 123* (×3). Those marked * are infrared-active. With the field that a long polar wave brings, the highest frequency in any direction is 177 cm⁻¹."], "on_the_method": {"caveats": ["Our DFT code calculated the response to a field and the vibrations at Γ by perturbation theory in PBEsol+U, for the relaxed crystal, in its magnetic order. The k-mesh may be coarse for the vibrations. It wasn't refined further, since a small error in their forces would change the static permittivity by under 4%."]}}, "run_times": {"this_calculation": ["Our DFT code, r²SCAN single point (2 atoms, 6×6×6 k-mesh, spin-polarised): 3 s on 4 vCPUs (Intel Xeon).", "Our DFT code, r²SCAN relaxation, 2 runs (2 atoms, spin-polarised, 4 steps): 31 s (12×12×12 k-mesh) and 47 s (15×15×15 k-mesh) on 4 vCPUs (Intel Xeon).", "Our DFT code, PBEsol+U single point, 3 runs (2 atoms, spin-polarised): from 2 s (6×6×6 k-mesh) to 12 s (9×9×9 k-mesh) on 4 vCPUs (Intel Xeon), summing to 20 s.", "Our DFT code, PBEsol+U relaxation (2 atoms, 7×7×7 k-mesh, spin-polarised, 4 steps): 6 s on 4 vCPUs (Intel Xeon).", "Our DFT code, PBEsol+U single point with band energies, 2 runs (2 atoms, 9×9×9 k-mesh, spin-polarised): 4 s (bands at 6 k-points) and 5 s (bands at 84 k-points) on 4 vCPUs (Intel Xeon).", "Our DFT code, PBEsol+U DFPT Γ-point phonons, permittivity and Born charges with their ground state (2 atoms, 7×7×7 k-mesh, 8×8×8 k-mesh for the field's response in a reduced basis, spin-polarised): 37 s on 4 vCPUs (Intel Xeon).", "Together these used 10 vCPU-minutes."]}}